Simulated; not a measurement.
{"formula": "TiTeO3F2", "space_group": "P2_1/m", "property": "band gap", "method": {"name": "HSE06, without phonons or spin–orbit coupling, but for the values that name the coupling", "program": "dft"}, "notes": ["HSE06's band edges were sought on its k-mesh, at points where the ground state's bands lie at or near their edges, and where its own levels pointed to a narrower gap. So a place that symmetry doesn't fix is usually taken from those bands, and is only rough.", "The change that spin–orbit coupling makes to the gap is from HSE06 made self-consistent with it.", "Coordinates of k are in the reciprocal axes of the conventional cell."], "caution": "The crystal's structure or ground state is in some doubt; see the notes after the results.", "structure": {"cell": {"a": 6.505, "b": 7.378, "c": 8.6, "beta": 111.72}, "sites": [["Ti", "4f", 0.1169, 0.0115, 0.2442], ["Te", "2e", 0.3661, 0.25, 0.7663], ["Te", "2e", 0.5958, 0.25, 0.2319], ["O", "2e", 0.057, 0.25, 0.2542], ["O", "2e", 0.5528, 0.25, 0.998], ["O", "4f", 0.1782, 0.0609, 0.7775], ["O", "4f", 0.3983, 0.0593, 0.221], ["F", "2a", 0, 0, 0], ["F", "2e", 0.8114, 0.25, 0.7774], ["F", "4f", 0.2388, 0.5268, 0.4698]], "relaxed_in": "r²SCAN+rVV10", "starting_structure": "a calculated one from the Materials Project"}, "values": {"band_gap_eV": 4.42, "gap_type": "indirect, but nearly direct", "valence_top_at": "near k = (0.29, 0, −0.6)", "conduction_bottom_at": "Γ", "least_direct_gap_eV": 4.44, "least_direct_gap_at": "near k = (0.29, 0, −0.6)", "band_gap_with_spin_orbit_eV": 4.42, "least_direct_gap_with_spin_orbit_eV": 4.43}, "ground_state": {"method": "r²SCAN+rVV10", "program": "dft", "energy_above_hull_meV_per_atom": 0, "band_gap_eV": 3.35, "band_gap_with_spin_orbit_eV": 3.34, "magnetic_order": "none"}, "notes_on_the_results": {"notes": ["The remaining notes are on the crystal's structure and ground state.", "The crystal's relaxation moved far from the starting structure.", "The crystal's relaxation began in space group P2_1/c with 56 atoms in the primitive cell, and ended within 0.03 Å of the higher symmetry of space group P2_1/m."], "on_the_method": {"known_error": "In our tests on 35 oxides of early transition metals to which it gave over 4 eV, HSE06's gap was always wider than the measured one, mostly an edge of absorption, by 1.0 eV on average."}}, "run_times": {"this_property": ["HSE06 single point with band energies, 2 runs (28 atoms): 15 s (12 k-points, bands at 1 k-point) and 20 s (20 k-points, bands at 9 k-points) on 16 vCPUs (AMD EPYC).", "HSE06+SOC single point with band energies (28 atoms, 12 k-points, bands at 1 k-point): 69 s on 32 vCPUs (Intel Xeon).", "Together these used 46 vCPU-minutes."]}}